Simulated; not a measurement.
{"formula": "V6MnFe", "space_group": "Pm-3", "property": "relaxed structure and formation energy", "method": {"name": "r²SCAN", "program": "dft", "known_error": "On magnetic metals in our tests, it missed measured formation enthalpies by 0.08 eV per atom and volumes by 2% on average. Its competing phases and elements may have used any of our builds. Put on one zero, their energies agreed within 0.13 meV per atom in nine of ten, but about one magnetic run in fifty ended in another state."}, "notes": ["A learned potential took the relaxation's first steps, and DFT finished it. No distortion of lower symmetry was looked for, except any that an order of spins or orbitals brings, so the crystal may be unstable against one.", "The hull is built from a list of measured and predicted phases of these elements, in the same method. Most of those were relaxed by a learned potential and then loosely by DFT, which in a few left the potential's cell as it was.", "In our tests the cohesive energies of 22 transition metals missed by 0.4 eV per atom on average, and a compound carries its elements' errors in proportion.", "The states at the Fermi level are averaged over about 0.1 eV.", "The formation energy is relative to bcc V, antiferromagnetic δ-Mn (lower in r²SCAN than its usual form) and ferromagnetic bcc Fe.", "r²SCAN puts the magnetic metals Cr, Fe and Co too low in energy beside many of their compounds, so one that has been made can seem unstable, most of all where that element is among its competing phases. In our tests, the formation energies of CoSb, Co₂P, Zr₂Co, HfCo₂, FeGe, FeSi and Cr₃Si lay about 0.1 to 0.2 eV per atom above measured ones, but those of Pt's alloys with Cr or Fe (CrPt₃, FePt, FePt₃ and Fe₃Pt) lay about as far below.", "r²SCAN can give a metal moments that are too large, or that the real one lacks, and can choose the wrong order."], "caution": "Some of these results are doubtful; see the notes after them.", "values": {"formation_energy_eV_per_atom": -0.06, "energy_above_hull_meV_per_atom": 41, "cohesive_energy_eV_per_atom": 4.55, "band_gap_eV": 0.0, "states_at_fermi_level_per_eV_per_atom": 0.78, "unenhanced_sommerfeld_coefficient_mJ_per_K2_per_mol_of_atoms": 1.83, "density_g_per_cm3": 6.73, "volume_Å3_per_atom": 12.84, "magnetic_order": "ferrimagnetic", "kind_of_order_is_decided_in_this_method": true, "net_moment_μB_per_formula_unit": 1.67, "dimensions_of_bonding": 3, "is_polar": false, "nearest_neighbours_Å": {"V–V": 2.33, "V–Fe": 2.62, "V–Mn": 2.62}, "neighbours": {"V": "10 V (1 at 2.33, 1 at 2.35 and 8 at 2.87 Å), 2 Fe at 2.62 Å and 2 Mn at 2.62 Å", "Mn": "12 V at 2.62 Å [icosahedron]", "Fe": "12 V at 2.62 Å [icosahedron]"}, "lowest_mixture_of_other_formulas": [{"formula": "V3Fe", "space_group": "P4/mmm", "share_of_atoms": 0.429, "formation_energy_eV_per_atom": -0.085, "structure_is_by_analogy": true}, {"formula": "V17Fe", "space_group": "Cmmm", "share_of_atoms": 0.321, "formation_energy_eV_per_atom": -0.027, "structure_is_from": "our own calculations"}, {"formula": "VMn", "space_group": "Pm-3m", "share_of_atoms": 0.25, "formation_energy_eV_per_atom": -0.224, "structure_is_from": "the Materials Project"}], "energy_above_that_mixture_meV_per_atom": 41}, "structure": {"cell": {"a": 4.684}, "sites": [["V", "6f", 0.2514, 0, 0.5], ["Mn", "1a", 0, 0, 0], ["Fe", "1b", 0.5, 0.5, 0.5]], "relaxed_in": "r²SCAN", "before_relaxation": {"source": "a guess, made by putting other elements into another crystal's structure, and relaxing or resizing it with learned potentials", "space_group": "Pm-3", "cell": {"a": 4.631}, "sites": [["V", "6f", 0.2496, 0, 0.5], ["Mn", "1a", 0, 0, 0], ["Fe", "1b", 0.5, 0.5, 0.5]]}}, "notes_on_the_results": {"notes": ["Another structure of this formula, one from OQMD in space group P4/mmm, lies 8 meV per atom below the crystal. That structure has a formation energy of −0.069 eV per atom and 12.7 Å³ per atom, and is listed with 8 atoms in its primitive cell. On its own mesh of k-points, that structure's gap is zero in r²SCAN.", "The relaxed crystal is itself among the listed phases, one built by analogy with a form of V₆FeNi."]}, "run_times": {"relaxation_and_ground_state": ["The learned potential PET-OMat, first guess at the structure, which DFT may not use (8 atoms): 13 s on 4 vCPUs (Intel Xeon).", "r²SCAN single point, 13 runs (8 atoms): from 5 s (5×5×5 k-mesh, spin-polarised) to 2.0 min (432 k-points, spin-polarised, light settings) on 4 vCPUs (Intel Xeon), summing to 6.4 min.", "r²SCAN single point, 4 runs (16 atoms, spin-polarised): from 11 s to 33 s (both of those: 6×6×6 k-mesh, light settings) on 16 vCPUs (Intel Xeon), summing to 91 s.", "r²SCAN relaxation, 2 runs (spin-polarised): 19 s (8 atoms, 432 k-points, 8 steps) and 21 s (16 atoms, 6×6×6 k-mesh, 6 steps) on 16 vCPUs (Intel Xeon).", "r²SCAN single point (8 atoms, 432 k-points, spin-polarised, light settings): 45 s on 4 vCPUs (Intel Xeon).", "r²SCAN single point with band energies (8 atoms, 864 k-points, bands at 121 k-points, spin-polarised): 19 s on 16 vCPUs (Intel Xeon).", "Together these used 70 vCPU-minutes."]}}